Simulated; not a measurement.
{"formula": "Si3N4", "space_group": "P6_3/m", "property": "a dopant's or impurity's charge states, levels and formation energy", "of": {"defect": "Zr on Si's site"}, "series": ["Guests on Si's site in Si3N4 (P6_3/m)", "Zr on Si's site in different crystals"], "results": {"r²SCAN": {"method": {"name": "r²SCAN supercell at one k-point, searched from several starting structures in PBEsol, with more supplied afterwards, corrected for its size, and set against HSE06's band edges, with the energies of the states that are stable or nearly so from a larger supercell of 168 atoms", "program": "VASP 6.6.1 for the supercells and the alignment of the band edges, and our DFT code for the host's permittivities, gap in HSE06 and competing phases, with our own scripts for the search, the relaxations and the size correction", "known_error": "As it's run here, against 33 measured levels of 4d and 5d metals on a site (21 in Si or Ge), this method was 0.18 eV off on average, or 14% of the gap (35% at worst), and mostly too high, where guessing mid-gap is 26% off. Any that it didn't find in the gap (5) count as at its edge. That passed our mark. The tests of the method as it's run here weren't blind: the calculation, and our rules for which values count, were refined after results on those cases had been seen, though nothing was fitted to them. Formation energies were checked only for 8 interstitial 3d metals in Si, and were 0.43 eV (16%) from measured ones on average, and mostly too low.", "formation_energies": "They are VASP's, all lowered by 0.02 eV, which is our DFT code's difference from it on single points at a charge of 0, each with its own elements. That is because VASP's PAW files here are lighter."}, "values": {"host_band_gap_in_HSE06_eV": 5.77, "stable_charges": [0, -1, -2, -4], "further_charges_may_be_stable": true, "transition_levels": [{"charges": "0/-1", "above_valence_band_eV": 4.55, "below_conduction_band_eV": 1.22}, {"charges": "-1/-2", "above_valence_band_eV": 5.2, "below_conduction_band_eV": 0.57}, {"charges": "-2/-4", "above_valence_band_eV": 5.64, "below_conduction_band_eV": 0.13}], "formation_energy_with_fermi_level_at_valence_band_top_eV": {"0": 2.09, "-1": 6.64, "-2": 11.84, "-3": 18.07, "-4": 23.11}, "formation_energy_with_fermi_level_in_mid_gap_eV": 2.09, "growth_for_these_energies": {"favours_the_defect": "most", "chemical_potentials_from_elements_at_0_K_eV": {"Zr": -2.88, "Si": -1.6}, "in_equilibrium_with": ["N₂ gas at 1000 K and 1 bar", "solid ZrN from our own calculations"]}, "unpaired_electrons": {"0": 0, "-1": 1, "-2": 0, "-4": 0}}, "bader_charges": {"method": "Bader's partition of r²SCAN's density in our DFT code, on VASP's structures and spins, in units of e. They are usually much smaller than formal charges.", "by_the_cell's_charge": {"0": {"guest": 2.37, "atom_that_it_replaces": 3.22, "nearest_neighbours": [{"element": "N", "count": 4, "mean_charge": -2.21, "in_the_perfect_crystal": -2.41}]}, "−1": {"guest": 2.06, "atom_that_it_replaces": 3.22, "nearest_neighbours": [{"element": "N", "count": 4, "mean_charge": -2.28, "in_the_perfect_crystal": -2.41}]}, "−2": {"guest": 2.03, "atom_that_it_replaces": 3.22, "nearest_neighbours": [{"element": "N", "count": 4, "mean_charge": -2.28, "in_the_perfect_crystal": -2.41}]}, "−4": {"guest": 2.0, "atom_that_it_replaces": 3.22, "nearest_neighbours": [{"element": "N", "count": 3, "mean_charge": -2.15, "in_the_perfect_crystal": -2.41}]}}}, "second_code": {"method": "Our DFT code repeated the stable states in r²SCAN as single points on VASP's structures and spins, with its own PAW files and its own energies of the elements. It then searched each for a lower electronic state, with the spin free and the atoms held. The structures, the band edges, any change in a larger supercell and any hydrogen-like estimate are taken from the first calculation, so those aren't checked. For a localised carrier only the closed shell at its structure was repeated, since its energy is taken from that.", "levels_above_valence_band": {"(0/−1)": {"VASP_eV": 4.55, "dft_eV": 4.54, "difference_as_percent_of_the_gap": -0.2}, "(−1/−2)": {"VASP_eV": 5.2, "dft_eV": 5.17, "difference_as_percent_of_the_gap": -0.5}, "(−2/−4)": {"VASP_eV": 5.64, "dft_eV": 5.62, "difference_as_percent_of_the_gap": -0.2}}, "formation_energy_from_the_elements_in_mid_gap": {"VASP_eV": 0.83, "dft_eV": 0.81, "difference_as_percent": -2.4}, "search_by_charge": {"0": "It found no state more than 0.05 eV lower.", "−1": "It found no state more than 0.05 eV lower.", "−2": "It found no state more than 0.05 eV lower.", "−4": "It found no state more than 0.05 eV lower."}}, "g0w0": {"method": "Our DFT code ran G₀W₀ from r²SCAN, without spin–orbit coupling, on the host's own cell, with a k-mesh of 5×2×2, and on the defect's closed shells, with the supercell's 84 sites and one k-point. A closed shell's quasiparticle gives the level with the atoms held, and our own code corrects that for the cell's size, taking its charge as a point. VASP's energy of the relaxation that follows is added where an electron leaves, and subtracted where one arrives. A level that takes several electrons at once is the mean of its steps. These levels weren't converged in the cell's size or checked against measurements, and a d or f level can depend strongly on the functional from which G₀W₀ starts.", "host's_gap_eV": 6.63, "levels": {"(0/−1)": {"r²SCAN's_level_as_percent_of_HSE06's_gap": 79, "G₀W₀'s_level_above_its_valence_band_eV": 4.91, "as_percent_of_its_gap": 74, "steps": [{"from_charge": 0, "to_charge": -1, "G₀W₀'s_level_with_the_atoms_held_eV": 5.65, "r²SCAN's_relaxation_energy_eV": 0.73, "change_in_a_larger_supercell_eV": -0.01}]}, "(−1/−2)": {"r²SCAN's_level_as_percent_of_HSE06's_gap": 90, "G₀W₀'s_level_above_its_valence_band_eV": 5.48, "as_percent_of_its_gap": 83, "steps": [{"from_charge": -2, "to_charge": -1, "G₀W₀'s_level_with_the_atoms_held_eV": 3.95, "r²SCAN's_relaxation_energy_eV": 1.49, "change_in_a_larger_supercell_eV": 0.03}]}, "(−2/−4)": {"r²SCAN's_level_as_percent_of_HSE06's_gap": 98, "G₀W₀'s_level_above_its_valence_band_eV": 6.05, "as_percent_of_its_gap": 91, "steps": [{"from_charge": -2, "to_charge": -3, "G₀W₀'s_level_with_the_atoms_held_eV": 7.37, "r²SCAN's_relaxation_energy_eV": 0.71, "change_in_a_larger_supercell_eV": 0.05}, {"from_charge": -4, "to_charge": -3, "G₀W₀'s_level_with_the_atoms_held_eV": 4.25, "r²SCAN's_relaxation_energy_eV": 0.94, "change_in_a_larger_supercell_eV": 0.2}]}}}}, "HSE06": {"method": {"name": "HSE06 supercell at one k-point, with the atoms relaxed from where r²SCAN left them after a search in PBEsol, and also from where the other hybrid did, and from the structures that were supplied afterwards, and corrected for its size, with r²SCAN's changes of energy in a larger supercell of 168 atoms", "program": "Our DFT code, after the semilocal runs in VASP 6.6.1, with our own scripts for the search, the relaxations and the size correction", "known_error": "As it's run here, against 33 measured levels of 4d and 5d metals on a site (21 in Si or Ge), this method was 0.12 eV off on average, or 10% of the gap (32% at worst), and mostly too high, where guessing mid-gap is 26% off. Any that it didn't find in the gap (6) count as at its edge. That passed our mark. The tests of the method as it's run here weren't blind: the calculation, and our rules for which values count, were refined after results on those cases had been seen, though nothing was fitted to them."}, "values": {"host_band_gap_eV": 5.77, "stable_charges": [0, -1, -2, -4], "further_charges_may_be_stable": true, "transition_levels": [{"charges": "0/-1", "above_valence_band_eV": 4.48, "below_conduction_band_eV": 1.29}, {"charges": "-1/-2", "above_valence_band_eV": 5.1, "below_conduction_band_eV": 0.67}, {"charges": "-2/-4", "above_valence_band_eV": 5.56, "below_conduction_band_eV": 0.21}], "capture_of_a_carrier": {"charge_before": -1, "captures": "hole", "zero_phonon_line_eV": 4.48, "relaxation_energy_eV": 0.86, "mean_phonon_energy_meV": 93, "huang_rhys_factor": 9.2, "classical_barrier_to_nonradiative_capture_eV": 3.83, "emission_peak_if_radiative_eV": 3.62, "emission_width_at_300_K_eV": 0.68}}}, "DD-RSH-CAM": {"method": {"name": "DD-RSH-CAM supercell at one k-point, with the atoms relaxed from where r²SCAN left them after a search in PBEsol, and also from where the other hybrid did, and from the structures that were supplied afterwards, and corrected for its size, with r²SCAN's changes of energy in a larger supercell of 168 atoms", "program": "Our DFT code, after the semilocal runs in VASP 6.6.1, with our own scripts for the search, the relaxations and the size correction", "known_error": "As it's run here, against 31 measured levels of 4d and 5d metals on a site (21 in Si or Ge), this method was 0.17 eV off on average, or 13% of the gap (32% at worst), and mostly too high, where guessing mid-gap is 25% off. Any that it didn't find in the gap (6) count as at its edge. That passed our mark. It gave no value for 2 more. The tests of the method as it's run here weren't blind: the calculation, and our rules for which values count, were refined after results on those cases had been seen, though nothing was fitted to them."}, "values": {"host_band_gap_eV": 6.87, "stable_charges": null, "transition_levels": [{"charges": "+1/0", "above_valence_band_eV": null, "below_conduction_band_eV": null}, {"charges": "0/-1", "above_valence_band_eV": 5.15, "below_conduction_band_eV": 1.73}, {"charges": "-1/-2", "above_valence_band_eV": 5.84, "below_conduction_band_eV": 1.03}, {"charges": "-2/-4", "above_valence_band_eV": 6.32, "below_conduction_band_eV": 0.55}], "capture_of_a_carrier": {"charge_before": -1, "captures": "hole", "zero_phonon_line_eV": 5.15, "relaxation_energy_eV": 0.87, "mean_phonon_energy_meV": 96, "huang_rhys_factor": 9.0, "classical_barrier_to_nonradiative_capture_eV": 5.28, "emission_peak_if_radiative_eV": 4.28, "emission_width_at_300_K_eV": 0.7}}}}, "formation_energy_from_the_elements_in_mid_gap": {"about": "The guest comes from its element at 0 K, and any atom that it replaces returns to its own, so no compound limits their chemical potentials. The Fermi level is in the middle of HSE06's gap, and each method has its own lowest charge there. The elements have r²SCAN's structures and magnetic orders in each method, but for weak moments and moves worth under 0.05 eV, and any change that r²SCAN found in a larger supercell is added in each, unless the notes on HSE06 say otherwise. Unless it's noted otherwise, the r²SCAN and rev-vdW-DF2 values are VASP's, shifted by our DFT code's difference from it on single points in r²SCAN. The HSE06 value comes from the same code and supercells as its levels, with no dispersion forces. The rev-vdW-DF2 value comes from single points in VASP on r²SCAN's structures and spins, at each charge within 0.5 eV of the lowest in r²SCAN. HSE06's and rev-vdW-DF2's formation energies haven't been checked against measurements. HSE06's value rests on elemental Zr, and a hybrid is poorly suited to a metal with partly filled d bands.", "r²SCAN": {"program": "VASP, shifted towards our DFT code", "charge": 0, "energy_eV": 0.81}, "HSE06": {"program": "our DFT code", "charge": 0, "energy_eV": 0.79, "by_charge_with_fermi_level_at_valence_band_top_eV": {"0": 0.79, "−1": 5.27, "−2": 10.36, "−4": 21.48}}, "rev-vdW-DF2": {"program": "VASP, shifted towards our DFT code", "charge": 0, "energy_eV": 1.05}, "agreement": {"on_the_sign": "they agree", "spread_eV": 0.26, "spread_as_percent_of_the_mean_size": 29}}, "explaining_quantities": {"about": "These are for the first supercell, and the charges that came out stable, except those whose energy is only an estimate. Each functional relaxes from the last one's structure, and stops once it's predicted to gain under 8 meV more (16 in r²SCAN, after its first step), so distances may be a few hundredths of an Å off its own minimum, or still the last one's. One k-point can split bonds that should be equal, by as much as 6% for a soft centre in a narrow gap, and so a splitting of that size doesn't show a real distortion. A guest's move off its site may be false too. Orbitals are Kohn–Sham ones at the supercell's one k-point, which misses the band edges, and count from that functional's own valence-band top with no correction for the cell's charge, so they aren't transition levels. The nearest atoms needn't all be bonded.", "host_band_edges_on_r²SCAN's_structure_with_the_mean_potentials_aligned": {"r²SCAN": {"valence_band_top_eV": 0.0, "conduction_band_bottom_eV": 4.98}, "HSE06": {"valence_band_top_eV": -0.69, "conduction_band_bottom_eV": 5.08}}, "host_static_permittivity_in_r²SCAN_principal_values": [7.8, 7.8, 7.8], "r²SCAN": {"moments_and_shares": "within VASP's atomic spheres", "nearest_atoms_of_the_replaced_atom_Å": {"N": [1.73, 1.73, 1.74, 1.74]}, "by_charge": {"+1": {"is_settled": false, "nearest_atoms_Å": {"N": [1.98, 1.98, 2.01, 2.06]}, "guest_off_its_site_Å": 0.17, "largest_move_of_a_host_atom_Å": 0.32, "percent_of_the_trapped_carrier_on_the_guest": 3}, "0": {"nearest_atoms_Å": {"N": [2.0, 2.0, 2.0, 2.02]}, "guest_off_its_site_Å": 0.16, "largest_move_of_a_host_atom_Å": 0.34, "the_cell's_moment_μB": 0, "highest_filled_orbital": {"eV": -0.26, "percent_on_the_guest": 1}, "lowest_empty_orbital": {"eV": 3.94, "percent_on_the_guest": 74}}, "-1": {"nearest_atoms_Å": {"N": [2.02, 2.02, 2.06, 2.13]}, "guest_off_its_site_Å": 0.32, "largest_move_of_a_host_atom_Å": 0.4, "the_cell's_moment_μB": 1, "moment_on_the_guest_μB": 0.42, "highest_filled_orbital": {"eV": 3.14, "percent_on_the_guest": 65}, "lowest_empty_orbital": {"eV": 4.6, "percent_on_the_guest": 61}}, "-2": {"nearest_atoms_Å": {"N": [2.02, 2.02, 2.08, 2.15]}, "guest_off_its_site_Å": 0.34, "largest_move_of_a_host_atom_Å": 0.41, "the_cell's_moment_μB": 0, "highest_filled_orbital": {"eV": 2.82, "percent_on_the_guest": 41}, "lowest_empty_orbital": {"eV": 4.88, "percent_on_the_guest": 69}}, "-4": {"nearest_atoms_Å": {"N": [1.91, 2.14, 2.14, 2.42]}, "guest_off_its_site_Å": 0.75, "largest_move_of_a_host_atom_Å": 2.01, "the_cell's_moment_μB": 0, "highest_filled_orbital": {"eV": 2.23, "percent_on_the_guest": 28}, "lowest_empty_orbital": {"eV": 4.77, "percent_on_the_guest": 58}}}}, "HSE06": {"moments_and_shares": "Hirshfeld's and Voronoi's, in our DFT code", "nearest_atoms_of_the_replaced_atom_Å": {"N": [1.73, 1.73, 1.74, 1.74]}, "by_charge": {"0": {"nearest_atoms_Å": {"N": [1.99, 1.99, 1.99, 2.01]}, "guest_off_its_site_Å": 0.16, "largest_move_of_a_host_atom_Å": 0.32, "the_cell's_moment_μB": 0, "highest_filled_orbital": {"eV": -0.29, "percent_on_the_guest": 1}, "lowest_empty_orbital": {"eV": 4.93, "percent_on_the_guest": 44}}, "-1": {"nearest_atoms_Å": {"N": [2.01, 2.01, 2.04, 2.12]}, "guest_off_its_site_Å": 0.31, "largest_move_of_a_host_atom_Å": 0.38, "the_cell's_moment_μB": 1, "moment_on_the_guest_μB": 0.49, "highest_filled_orbital": {"eV": 3.6, "percent_on_the_guest": 43}, "lowest_empty_orbital": {"eV": 5.6, "percent_on_the_guest": 29}}, "-2": {"nearest_atoms_Å": {"N": [2.01, 2.01, 2.06, 2.13]}, "guest_off_its_site_Å": 0.34, "largest_move_of_a_host_atom_Å": 0.4, "the_cell's_moment_μB": 0, "highest_filled_orbital": {"eV": 3.07, "percent_on_the_guest": 24}, "lowest_empty_orbital": {"eV": 5.82, "percent_on_the_guest": 32}}, "-4": {"nearest_atoms_Å": {"N": [1.92, 2.11, 2.11, 2.31]}, "guest_off_its_site_Å": 0.58, "largest_move_of_a_host_atom_Å": 2.09, "the_cell's_moment_μB": 0, "highest_filled_orbital": {"eV": 2.25, "percent_on_the_guest": 18}, "lowest_empty_orbital": {"eV": 5.5, "percent_on_the_guest": 32}}}}, "DD-RSH-CAM": {"moments_and_shares": "Hirshfeld's and Voronoi's, in our DFT code", "nearest_atoms_of_the_replaced_atom_Å": {"N": [1.73, 1.74, 1.74, 1.74]}, "by_charge": {"+1": {"is_settled": false, "nearest_atoms_Å": {"N": [1.97, 1.97, 2.0, 2.08]}, "guest_off_its_site_Å": 0.15, "largest_move_of_a_host_atom_Å": 0.31, "the_cell's_moment_μB": 1, "moment_on_the_guest_μB": 0.01, "highest_filled_orbital": {"eV": -0.39, "percent_on_the_guest": 0}, "lowest_empty_orbital": {"eV": 2.17, "percent_on_the_guest": 4}}, "0": {"is_settled": false, "nearest_atoms_Å": {"N": [1.99, 1.99, 1.99, 2.01]}, "guest_off_its_site_Å": 0.15, "largest_move_of_a_host_atom_Å": 0.32, "the_cell's_moment_μB": 0, "highest_filled_orbital": {"eV": -0.3, "percent_on_the_guest": 1}, "lowest_empty_orbital": {"eV": 6.07, "percent_on_the_guest": 43}}, "-1": {"is_settled": false, "nearest_atoms_Å": {"N": [2.01, 2.01, 2.04, 2.12]}, "guest_off_its_site_Å": 0.3, "largest_move_of_a_host_atom_Å": 0.39, "the_cell's_moment_μB": 1, "moment_on_the_guest_μB": 0.51, "highest_filled_orbital": {"eV": 3.8, "percent_on_the_guest": 45}, "lowest_empty_orbital": {"eV": 6.77, "percent_on_the_guest": 26}}, "-2": {"is_settled": false, "nearest_atoms_Å": {"N": [2.01, 2.01, 2.06, 2.13]}, "guest_off_its_site_Å": 0.34, "largest_move_of_a_host_atom_Å": 0.4, "the_cell's_moment_μB": 0, "highest_filled_orbital": {"eV": 3.33, "percent_on_the_guest": 25}, "lowest_empty_orbital": {"eV": 6.96, "percent_on_the_guest": 29}}, "-4": {"is_settled": false, "nearest_atoms_Å": {"N": [1.9, 2.12, 2.12, 2.33]}, "guest_off_its_site_Å": 0.59, "largest_move_of_a_host_atom_Å": 2.08, "the_cell's_moment_μB": 0, "highest_filled_orbital": {"eV": 2.39, "percent_on_the_guest": 18}, "lowest_empty_orbital": {"eV": 6.59, "percent_on_the_guest": 30}}}}}, "structure": {"host": {"relaxed_in": "r²SCAN", "relaxed_by": "our DFT code", "cell": {"a": 7.606, "c": 2.906}, "sites": [["Si", "6h", 0.1754, 0.406, 0.25], ["N", "2c", "1/3", "2/3", 0.25], ["N", "6h", 0.3303, 0.2991, 0.25]], "starting_structure": "a measured one from the Crystallography Open Database"}, "defect_in_r²SCAN": {"supercell_vectors_Å": [[3.803, -6.587, 5.812], [-7.606, 0.0, 5.812], [-3.803, -6.587, -5.812]], "the_16_nearest_atoms_from_the_guest_by_charge_Å": {"+1, not settled": [["N", -0.8, -0.6, 1.71], ["N", -0.8, -0.58, -1.72], ["N", 1.86, -0.76, 0.0], ["N", 0.43, 2.02, -0.01], ["N", -2.32, 1.65, 0.0], ["Si", 0.14, -0.05, 2.99], ["Si", 0.15, -0.02, -2.99], ["Si", -2.16, -1.58, -1.53], ["Si", -2.16, -1.58, 1.52], ["Si", -1.08, 2.89, 0.0], ["N", -2.02, -2.44, -0.01], ["Si", 2.63, -1.16, 1.47], ["Si", 2.62, -1.17, -1.48], ["N", 0.35, 1.69, 2.79], ["Si", 2.09, 2.54, -0.02], ["N", 0.38, 1.72, -2.79]], "0": [["N", -0.81, -0.59, 1.73], ["N", -0.81, -0.58, -1.74], ["N", 0.41, 1.96, 0.0], ["N", 1.87, -0.78, -0.01], ["N", -2.33, 1.63, 0.0], ["Si", 0.14, -0.05, 3.0], ["Si", 0.14, -0.02, -3.0], ["Si", -1.03, 2.84, 0.0], ["Si", -2.16, -1.59, 1.52], ["Si", -2.15, -1.59, -1.53], ["N", -2.02, -2.46, -0.01], ["Si", 2.02, 2.47, -0.01], ["Si", 2.62, -1.18, 1.47], ["Si", 2.61, -1.19, -1.48], ["N", 0.34, 1.67, 2.9], ["N", 0.37, 1.7, -2.9]], "-1": [["N", -0.63, -0.62, 1.81], ["N", -0.64, -0.6, -1.82], ["N", 0.55, 1.98, 0.01], ["N", 1.97, -0.8, -0.01], ["N", -2.17, 1.63, 0.0], ["Si", -1.95, -1.57, 1.46], ["Si", -1.95, -1.57, -1.48], ["Si", -0.87, 2.84, 0.0], ["Si", 0.33, -0.03, -3.03], ["Si", 0.32, -0.06, 3.04], ["N", -1.87, -2.54, -0.01], ["Si", 2.15, 2.44, -0.01], ["Si", 2.74, -1.19, 1.45], ["Si", 2.74, -1.2, -1.46], ["N", 0.5, 1.66, 2.93], ["N", 0.53, 1.69, -2.92]], "-2": [["N", -0.56, -0.59, -1.85], ["N", -0.53, -0.65, 1.84], ["N", 0.57, 2.0, 0.01], ["N", 2.0, -0.8, -0.01], ["Si", -1.87, -1.49, 1.27], ["Si", -1.87, -1.48, -1.28], ["N", -2.16, 1.66, 0.0], ["Si", -0.85, 2.85, 0.01], ["Si", 0.38, -0.01, -3.05], ["Si", 0.37, -0.05, 3.05], ["Si", 2.17, 2.45, 0.01], ["Si", 2.76, -1.17, 1.45], ["N", -1.98, -2.68, -0.01], ["Si", 2.77, -1.18, -1.46], ["N", 0.53, 1.67, 2.95], ["N", 0.57, 1.71, -2.94]], "-4": [["N", 0.53, -1.83, 0.03], ["N", -1.24, 0.26, 1.73], ["N", -1.24, 0.25, -1.73], ["N", 0.03, 2.42, 0.03], ["Si", 2.1, -0.36, 1.48], ["Si", 2.1, -0.36, -1.49], ["N", -2.46, -1.7, -0.01], ["Si", -2.51, -0.79, 1.51], ["Si", -2.51, -0.79, -1.53], ["Si", -0.24, 0.68, 2.98], ["Si", -0.25, 0.71, -2.98], ["N", 1.31, -0.01, -3.07], ["N", 1.33, -0.01, 3.07], ["Si", 1.99, -2.79, 0.0], ["Si", 1.54, 3.08, 0.0], ["Si", -1.33, 3.37, 0.01]]}}}, "notes": {"on all the methods": ["Charges from +2 to −4 were calculated, in a supercell of 84 atoms whose images lie 9.6 Å apart. There, at one mean-value k-point, away from Γ, VASP relaxed 74 defect structures with PBEsol, and then, with r²SCAN, the best at each charge that the defect held. A relaxation stops, often at its first step in the second functional, once it is predicted to gain under 4 meV more in the first or 8 meV in the second (16 after its first step), and that gain is counted. One that runs out of steps may have up to 50 meV left. The size correction (after Kumagai and Oba) uses a static permittivity of 7.7 to 7.8 by axis. Of the structures in PBEsol, 32 began from random distortions, at charges of 0, −1, −2 and −4. Where PBEsol left other forms near the best there, the lowest few were relaxed in r²SCAN too. Last, five in PBEsol began from the best structure of a nearby charge. That stage found no clearly lower state that is counted. After all that, one more structure was supplied, since other runs of ours suggested a lower state or a further stable charge. At −4 there was one that we had relaxed from HSE06's structure in a first pass. That one was relaxed in r²SCAN in the first supercell and, if it was sound there, in the larger one, which decides. At −4 it gave no clearly lower state that is counted in r²SCAN.", "An electron that might trap itself beside it wasn't sought.", "Only the nearest neighbours are listed, so longer bonds may be left out.", "Every value leaves out spin–orbit coupling, which in r²SCAN hardly changes the host's gap.", "The host was relaxed with its symmetry kept. On a coarser k-mesh that both codes took, VASP's gap with the supercell's PAW files differs from our DFT code's in HSE06 by −0.003 eV (−0.1%), and in DD-RSH-CAM by +0.005 eV (+0.1%).", "DD-RSH-CAM's share of exact exchange comes from the electronic permittivity in r²SCAN, and wasn't made self-consistent. Fitted to the screening in the random-phase approximation on r²SCAN's bands, its inverse range is 1.46 Å⁻¹.", "The search can still miss a lower structure. In 91 settled defects of a random sample, twelve further random starting structures at each charge that they held lowered the least energy at some Fermi level by over 0.1 eV in 11, in r²SCAN's first supercell. The median of those falls was 0.4 eV (17% of the gap), and the largest 1.9 eV. Counting unstable charges too, 27 of 424 states fell by over 0.1 eV. This record's values include no such further random structures.", "To scale any error here, 0.1 eV is 1.7% of this crystal's gap in HSE06. The tests and other runs of ours that the methods' notes cite mostly used earlier builds of the programs."], "on r²SCAN": ["Aligned by the mean electrostatic potential, HSE06's valence-band top lies 0.69 eV below r²SCAN's, and its conduction-band bottom 0.10 eV above r²SCAN's, whose gap is 4.98 eV with the supercell's settings. Unless it is said below, a deep level stays put while those edges move, so its depth changes by that edge's shift.", "With r²SCAN, VASP also relaxed the states that are stable or nearly so in a larger supercell, of 168 atoms whose images lie 13.2 Å apart, and corrected them likewise. That changed their energies by −0.04 eV at +1 with the hole trapped, −0.05 eV at 0, −0.06 eV at −1, −0.03 eV at −2, +0.02 eV at −3 and +0.22 eV at −4. The results include those changes, while the structures and the relaxation that follows a capture are the first cell's. Any other charge takes the change of the nearest one that was repeated without a trapped carrier. Counting from the valence-band top, the first cell alone gave (+1/0) at 0.20 eV; (0/−1) at 4.56 eV; (−1/−2) at 5.17 eV; (−2/−4) at 5.51 eV. Not all of that is settled. A still larger cell might move (−2/−4) by up to as much again, either way.", "The level (−2/−4) takes more than one electron at once (negative U), and there the charge −3 lies 0.59 eV higher.", "At a charge of 0, it has 4 N at 2.01 Å, where Si had 4 N at 1.73 Å. At a charge of −1, with one unpaired electron and 73% of the atoms' spin on one Zr, it has 4 N at 2.02 to 2.13 Å, where Si had 4 N at 1.73 Å, and lies 0.3 Å off the site. At a charge of −2, it has 4 N at 2.02 to 2.15 Å, where Si had 4 N at 1.73 Å, and lies 0.3 Å off the site. At a charge of −4, it has 3 N at 1.91 to 2.14 Å, where Si had 4 N at 1.73 Å (of which 1 N is now 2.42 Å away), and lies 0.7 Å off the site, and one N atom has moved 2.0 Å off its site. At a charge of +1 the defect has the localised hole. 50% of its orbital is on one N, with 28% in all on two more N nearby. The first N's 2 bonds to Si, of 1.68 Å, lengthen by 0.06 Å, and its bond to Zr, of 2.00 Å, lengthens by 0.06 Å.", "Of that relaxation, 0.23 eV is the correction for the cell's size, mostly for the ions' polarisation beyond it. The motion and its forces are only those within the cell. By the forces that set off that motion, the phonons' mean energy is 91 meV, and so the Huang–Rhys factor is 11. That makes the band 0.71 eV wide at half its height in the cold, and 0.73 eV at 300 K. The two states' parabolas cross 3.1 eV up, which is the classical barrier to capture without light. Any error in HSE06's gap passes into these energies. Stiff modes rule the phonons' mean energy, so the Huang–Rhys factor is a lower bound. This isn't the light of a transition within Zr's own d or f shells, which wasn't calculated. The hole is taken from its band's edge, though by this method it first traps itself in this crystal, by 0.16 eV, which would lower the zero-phonon line by as much. In our tests of an earlier version of this method in GaN, emission peaks were 0.15 to 0.9 eV too low, or 4 to 26% of its gap.", "Where Zr has a partly filled d or f shell, its levels are less sure, since r²SCAN misplaces such a shell. That near the conduction-band bottom, and at so high a charge, (−2/−4) may not lie in the gap at all, given the error of the correction for the cell's size. The study stops at a charge of −4, though the defect may have room for more electrons. So a level may be missing, and the formation energy too high where the Fermi level is high.", "A hole traps itself beside it by 0.19 eV, and in the perfect crystal by 0.16 eV, so the defect hardly binds it, and the energy and levels at a charge of +1 aren't counted.", "These numbers aren't settled, and are only for information. With the Fermi level at the valence-band top, the formation energy came out at 4.74 eV at a charge of +2 and 1.90 eV at +1. A localised carrier's energy is from an orbital of the distorted cell without it, and moves with its band edge from r²SCAN to HSE06. Counted from the valence-band top, the runs put the level (+1/0) at 0.19 eV.", "N₂ is taken as no richer than at 1000 K and 1 bar, and all else is at 0 K.", "The size correction reaches 2.9 eV in the first supercell, so the energy at a charge of −3 and −4 is less sure. By this method, the last electron at a charge of −4 is bound hardly more deeply, if at all, than one that traps itself in the perfect crystal, which gains perhaps 0.28 eV with its self-interaction avoided. So it may belong or pass to the host, and that charge may not be stable. HSE06 often makes so wide a gap too narrow, by a few tenths of an eV or, in the widest, by over 2 eV, so levels may lie further from one edge or both than is given, and one just inside the true gap may be missed. The edges' error also passes into the formation energies of charged states, and of those with a shallow or localised carrier.", "The chemical potentials rest on energies at 0 K in r²SCAN, by our DFT code, of the elements, the host and any competing phases, each relaxed within its symmetry and searched for lower magnetic states in small cells. Those phases were picked from lists of known and predicted crystals by earlier calculations and learned potentials' estimates, so one may have been missed. Unmeasured cells that seem to be only the host with a little of the guest weren't counted."], "on HSE06": ["Our DFT code then relaxed the perfect cell and ten of the defect's structures in HSE06, on the same lattice. The perfect cell's atoms hardly moved. The valence-band top and the gap of 5.77 eV are HSE06's by our DFT code for the crystal's own cell, whose atoms were relaxed likewise, but on a k-mesh and with its symmetry kept. That hardly changed the gap.", "The study in r²SCAN has these doubts. A hole traps itself beside it by 0.19 eV, and in the perfect crystal by 0.16 eV, so the defect hardly binds it, and the energy and levels at a charge of +1 aren't counted. The hybrid started only from what was supplied, and from that study's structures and what those became in the other hybrid, so a level beside a charge of +1 isn't settled here either.", "At each structure's end our DFT code searched for a lower electronic state, with the net spin free. The atoms were held in that search, so it can miss a state that is lower only once they have moved. For the states that count it found none more than 0.03 eV lower.", "At a charge of −4 the defect was also relaxed from the structure and spin that it has in DD-RSH-CAM, which gave the state that counts, whose gain on relaxing is from there. Last, this hybrid relaxed the defect straight from each supplied structure. At −4 that gave no clearly lower state that is counted.", "With r²SCAN, VASP also relaxed the states that are stable or nearly so in a larger supercell, of 168 atoms whose images lie 13.2 Å apart, and corrected them likewise. That changed their energies by −0.04 eV at +1, −0.05 eV at 0, −0.06 eV at −1, −0.03 eV at −2, +0.02 eV at −3 and +0.22 eV at −4. HSE06 wasn't run in that cell, and its energies at those charges are given the same changes. A still larger cell might move a level by up to as much again, either way. Any other charge takes the change of the nearest one that was repeated without a trapped carrier. Where its own hole is spread and not trapped, that state takes the change of the one without it. But the hybrid's state takes +0.46 eV at −4 instead, which is r²SCAN's change for another of its structures or spins.", "As the Fermi level rises through the gap, the defect's charge goes from 0 to −1, then −2, then −4. (0/−1) lies 4.48 eV above the valence-band top and 1.29 eV below the conduction-band bottom. (−1/−2) lies 5.10 eV above the valence-band top and 0.67 eV below the conduction-band bottom. (−2/−4) lies 5.56 eV above the valence-band top and 0.21 eV below the conduction-band bottom. It takes more than one electron at once (negative U), and there the charge −3 lies 0.71 eV higher. No positive state was found to be stable in the gap (though the crossing (+1/0) lies only 0.14 eV inside the valence band).", "That study's energy at a charge of +1 isn't plain r²SCAN's, whose self-interaction tends to spread a carrier. The trapped hole's energy is taken from its orbital, as calculated in the same structure without that carrier. Not all of that study's levels are settled.", "At a charge of 0, it has 4 N at 2.00 Å, where Si had 4 N at 1.73 Å. At a charge of −1, with one unpaired electron and 49% of the atoms' spin on one Zr, it has 4 N at 2.01 to 2.12 Å, where Si had 4 N at 1.73 Å, and lies 0.3 Å off the site. At a charge of −2, it has 4 N at 2.01 to 2.13 Å, where Si had 4 N at 1.73 Å, and lies 0.3 Å off the site. At a charge of −4, it has 4 N at 1.92 to 2.31 Å, where Si had 4 N at 1.73 Å, and lies 0.6 Å off the site, and one N atom has moved 2.1 Å off its site.", "The defect's own relaxation in HSE06 gained 0.04 eV at +2, 0.01 eV at +1, 0.01 eV at 0, 0.02 eV at −1, 0.02 eV at −2, 0.02 eV at −3 and 0.02 eV at −4.", "At a charge of −1 the defect can capture a hole from the valence-band top, which frees 4.48 eV. The atoms then move, by 1.7 amu^½ Å in mass-weighted distance, and give 0.86 eV to phonons, so the emission peaks at 3.62 eV. Of that relaxation, 0.23 eV is the correction for the cell's size, mostly for the ions' polarisation beyond it. The motion and its forces are only those within the cell. By the forces that set off that motion, the phonons' mean energy is 93 meV, and so the Huang–Rhys factor is 9.2. That makes the band 0.67 eV wide at half its height in the cold, and 0.68 eV at 300 K. The two states' parabolas cross 3.8 eV up, which is the classical barrier to capture without light. Any error in HSE06's gap passes into these energies. Stiff modes rule the phonons' mean energy, so the Huang–Rhys factor is a lower bound. This isn't the light of a transition within Zr's own d or f shells, which wasn't calculated. This hybrid's light, as it's calculated here, wasn't checked against measurement.", "Where Zr has a partly filled d or f shell, its levels are less sure, since its starting structures and spins come mostly from semilocal functionals, and a hybrid too can misplace such a shell. That near the conduction-band bottom, and at so high a charge, (−2/−4) may not lie in the gap at all, given the error of the correction for the cell's size. The study stops at a charge of −4, though the defect may have room for more electrons. So a level may be missing where the Fermi level is high.", "In the study in r²SCAN, the last electron at a charge of −4 is bound hardly more deeply, if at all, than one that traps itself in the perfect crystal, which gains perhaps 0.28 eV with its self-interaction avoided. So it may belong or pass to the host, and that charge may not be stable. HSE06 often makes so wide a gap too narrow, by a few tenths of an eV or, in the widest, by over 2 eV, so levels may lie further from one edge or both than is given, and one just inside the true gap may be missed."], "on DD-RSH-CAM": ["Our DFT code then relaxed the perfect cell and ten of the defect's structures in DD-RSH-CAM, on the same lattice. The perfect cell's atoms moved by up to 0.01 Å, which gained 0.00 eV, and the defect's structures were given the same moves beforehand. The valence-band top and the gap of 6.87 eV are DD-RSH-CAM's by our DFT code for the crystal's own cell, whose atoms were relaxed likewise, but on a k-mesh and with its symmetry kept. That hardly changed the gap. DD-RSH-CAM's share of exact exchange falls from 100% at short range to 25% at long range, which is the inverse of the crystal's electronic permittivity, and is half way between at 0.3 Å.", "The study in r²SCAN has these doubts. A hole traps itself beside it by 0.19 eV, and in the perfect crystal by 0.16 eV, so the defect hardly binds it, and the energy and levels at a charge of +1 aren't counted. The hybrid started only from what was supplied, and from that study's structures and what those became in the other hybrid, so a level beside a charge of +1 isn't settled here either.", "At each structure's end our DFT code searched for a lower electronic state, with the net spin free. The atoms were held in that search, so it can miss a state that is lower only once they have moved. For the states that count it found none more than 0.03 eV lower.", "At a charge of −4 the defect was also relaxed from the structure and spin that it has in HSE06, which gave no clearly lower state that it holds tightly. Last, this hybrid relaxed the defect straight from each supplied structure. At −4 that gave no clearly lower state that is counted.", "With r²SCAN, VASP also relaxed the states that are stable or nearly so in a larger supercell, of 168 atoms whose images lie 13.2 Å apart, and corrected them likewise. That changed their energies by −0.04 eV at +1, −0.05 eV at 0, −0.06 eV at −1, −0.03 eV at −2, +0.02 eV at −3 and +0.22 eV at −4. DD-RSH-CAM wasn't run in that cell, and its energies at those charges are given the same changes. A still larger cell might move a level by up to as much again, either way. Any other charge takes the change of the nearest one that was repeated without a trapped carrier. Where its own hole is spread and not trapped, that state takes the change of the one without it. But the hybrid's state takes +0.46 eV at −4 instead, which is r²SCAN's change for another of its structures or spins.", "As the Fermi level rises through the gap, the defect's charge seems to go from +1 to 0, then −1, then −2, then −4. (+1/0) isn't settled, and came out 0.51 eV above the valence-band top and 6.36 eV below the conduction-band bottom. (0/−1) lies 5.15 eV above the valence-band top and 1.73 eV below the conduction-band bottom. (−1/−2) lies 5.84 eV above the valence-band top and 1.03 eV below the conduction-band bottom. (−2/−4) lies 6.32 eV above the valence-band top and 0.55 eV below the conduction-band bottom. It takes more than one electron at once (negative U), and there the charge −3 lies 0.83 eV higher.", "That puts (+1/0) 5.58 eV, (0/−1) 1.22 eV, (−1/−2) 0.57 eV and (−2/−4) 0.13 eV below HSE06's conduction-band bottom. That study's energy at a charge of +1 isn't plain r²SCAN's, whose self-interaction tends to spread a carrier. The trapped hole's energy is taken from its orbital, as calculated in the same structure without that carrier. Not all of that study's levels are settled.", "At a charge of 0, it has 4 N at 1.99 Å, where Si had 4 N at 1.73 Å. At a charge of +1, with one unpaired electron and 62% of the atoms' spin on one N, it has 4 N at 1.97 to 2.08 Å, where Si had 4 N at 1.73 Å. At a charge of −1, with one unpaired electron and 51% of the atoms' spin on one Zr, it has 4 N at 2.01 to 2.12 Å, where Si had 4 N at 1.73 Å, and lies 0.3 Å off the site. At a charge of −2, it has 4 N at 2.01 to 2.13 Å, where Si had 4 N at 1.73 Å, and lies 0.3 Å off the site. At a charge of −4, it has 3 N at 1.90 to 2.12 Å, where Si had 4 N at 1.73 Å (of which 1 N is now 2.33 Å away), and lies 0.6 Å off the site, and one N atom has moved 2.1 Å off its site.", "The defect's own relaxation in DD-RSH-CAM gained 0.06 eV at +2, 0.03 eV at +1, 0.01 eV at 0, 0.03 eV at −1, 0.02 eV at −2, 0.06 eV at −3 and 0.21 eV at −4.", "At a charge of −1 the defect can capture a hole from the valence-band top, which frees 5.15 eV. The atoms then move, by 1.7 amu^½ Å in mass-weighted distance, and give 0.87 eV to phonons, so the emission peaks at 4.28 eV. Of that relaxation, 0.24 eV is the correction for the cell's size, mostly for the ions' polarisation beyond it. The motion and its forces are only those within the cell. By the forces that set off that motion, the phonons' mean energy is 96 meV, and so the Huang–Rhys factor is 9.0. That makes the band 0.68 eV wide at half its height in the cold, and 0.70 eV at 300 K. The two states' parabolas cross 5.3 eV up, which is the classical barrier to capture without light. Any error in DD-RSH-CAM's gap passes into these energies. Stiff modes rule the phonons' mean energy, so the Huang–Rhys factor is a lower bound. This isn't the light of a transition within Zr's own d or f shells, which wasn't calculated. This hybrid's light, as it's calculated here, wasn't checked against measurement.", "Where Zr has a partly filled d or f shell, its levels are less sure, since its starting structures and spins come mostly from semilocal functionals, and a hybrid too can misplace such a shell. The study stops at a charge of −4, though the defect may have room for more electrons. So a level may be missing where the Fermi level is high.", "In the study in r²SCAN, the last electron at a charge of −4 is bound hardly more deeply, if at all, than one that traps itself in the perfect crystal, which gains perhaps 0.28 eV with its self-interaction avoided. So it may belong or pass to the host, and that charge may not be stable.", "The search can miss holes that are trapped on separate anions, and the hybrid was given a further start for them only where its notes say so, on one choice of atoms. So a state with several holes may lie lower than any here, by some tenths of an eV or more, which would move or add levels on the valence band's side."]}, "run_times": ["HSE06 single point, with a search for lower states, in our DFT code (84 atoms): 217 s on 8 vCPUs (AMD EPYC).", "HSE06 relaxation, with a search for lower states, in our DFT code, 10 runs (84 atoms): 79 to 781 s each on 8 vCPUs (AMD EPYC, Intel Xeon).", "HSE06 band edges of the host in our DFT code (14 atoms): 9 s on 16 vCPUs (AMD EPYC).", "HSE06 relaxation of the host's own cell in our DFT code (14 atoms): 15 s on 8 vCPUs (AMD EPYC).", "HSE06 band edges of the host in our DFT code (14 atoms): 36 s on 8 vCPUs (Intel Xeon).", "DD-RSH-CAM single point, with a search for lower states, in our DFT code (84 atoms): 264 s on 8 vCPUs (AMD EPYC).", "DD-RSH-CAM relaxation, with a search for lower states, in our DFT code, 10 runs (84 atoms): 142 to 1,068 s each on 8 vCPUs (AMD EPYC, Intel Xeon).", "DD-RSH-CAM band edges of the host in our DFT code (14 atoms): 12 s on 16 vCPUs (AMD EPYC).", "DD-RSH-CAM relaxation of the host's own cell in our DFT code (14 atoms): 55 s on 8 vCPUs (Intel Xeon).", "DD-RSH-CAM band edges of the host in our DFT code (14 atoms): 49 s on 8 vCPUs (Intel Xeon).", "HSE06 relaxation, with a search for lower states, in our DFT code (84 atoms): 28 s on one H200.", "HSE06 single point, with a search for lower states, in our DFT code (84 atoms): 9 s on one H200.", "DD-RSH-CAM relaxation, with a search for lower states, in our DFT code (84 atoms): 30 s on one H200.", "DD-RSH-CAM single point, with a search for lower states, in our DFT code (84 atoms): 13 s on one H200.", "HSE06 single point of a reference in our DFT code, 2 runs (2 atoms): 13 to 71 s each on 8 vCPUs (AMD EPYC, Intel Xeon).", "r²SCAN single point, with a search for lower states, in our DFT code, 6 runs (84 atoms): 31 to 85 s each on 8 vCPUs (AMD EPYC).", "r²SCAN single point of a reference in our DFT code, 2 runs (2 atoms): 3 to 12 s each on 8 vCPUs (AMD EPYC, Intel Xeon).", "G₀W₀ of the host in our DFT code (14 atoms): 8 s on 16 vCPUs (AMD EPYC).", "G₀W₀ of a doped supercell in our DFT code, 3 runs (84 atoms): 32 to 56 s each on 16 vCPUs (AMD EPYC)."]}